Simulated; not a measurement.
{"film": "amorphous Ga–Zn oxide (Ga:Zn = 1:5)", "defect": "one N in place of an O", "series": "N atoms in place of O in amorphous Ga–Zn oxide (Ga:Zn = 1:5), from site to site", "method": "Plane-wave PAW DFT in our DFT code, at the one k-point (¼, ¼, ¼) and at the film's own fixed lattice. r²SCAN found the structures, with the middle of a smooth cutoff at 330 eV in the searches and then at 540 eV. HSE06, DD-PBE0 and HISS are single points at those structures, at 510 eV. DD-PBE0 has 1/ε∞ = 0.288 of exact exchange, by the film's calculated ε∞, and HISS is a double range-separated hybrid. An even number of electrons was relaxed without spin, and then tested for a lower magnetic state in r²SCAN, but not in the hybrids. \"HSE06, relaxed\" is no single point, but has each structure converged again in HSE06. At each charge DFT relaxed starting structures about the site. Where a first round of those gave a form of the wanted sort, with an even number of electrons, a learned potential proposed more. The lowest form of that sort was taken, which needn't be the lowest in the cell. Where hops were searched, it then settled, step by step, into any lower minimum that it reaches with its charge kept, either over less than 0.2 eV or, if that minimum is no hop away, by a way no higher than its lowest hop. The film wasn't annealed about it. At −1 it's the ion N³⁻ at the chosen O's site, or within 2.5 Å of it. At 0 that N has one hole, and at +1 it's bonded to a neighbouring O, wherever the two then lie. A lone N with two holes, or one that is bonded to several O, wasn't searched. A single hole counts as trapped if two atoms have at least 0.45 of its spin in r²SCAN, by Hirshfeld's moments. r²SCAN tends to spread a hole, and to distort the film too little about it. It may find none where a hybrid would, and the hybrids' single points may bind one too weakly. That, or a missed form, would make the correlation energy U too low. A formation energy has the Fermi level at the same method's conduction edge, counts N from ½N₂ and O from ½O₂ at rest, and has Kumagai and Oba's correction for a charge's images. A level (q/q′) is the Fermi level at which those charges' lowest forms tie. Unless they say otherwise, levels are counted from the same method's conduction edge in the perfect cell, with its atoms at rest, so a positive one is in the band. The valence edge is that cell's highest filled level, and a level under it means that the holes would rather be in the band. Two charges' forms may lie at different places, and what is calculated from both then includes the energy of that move. The edges are from a 2×2×2 mesh through Γ. Electrons that spread over more than a quarter of the atoms are the band's, and give no value. Atoms' charges and spins, lengths and harmonic wavenumbers are r²SCAN's, the last with all but the defect's own atoms held. A free energy adds the ideal gases, those atoms' modes and an O₂'s spin states, less the chosen O's three modes for each O of the film that those atoms include or replace, and no other change in the film's vibrations or edges. To see whether the glass itself had relaxed, each of r²SCAN's forms was undone and relaxed, which can miss a gain. A form one hop away wasn't, and may include one. It's the end of a hop that was recorded, and others may end lower. In, Ga and Zn count as bonded to O, F or N within 2.65, 2.35 and 2.5 Å, and to Cl within 0.35 more. Two anions are bonded within 2.1 Å, or 2.3 with Cl. A metal's count of O leaves out an added O₂. Its bond to O is broken or made if it passes that length by 0.15 Å on both sides. Coordinates are in Å from the middle of the defect's anions, or from the O that has most of a lone hole, as are a form's distances to the chosen site and to other forms. The film's change leaves out any atom that is added or taken out, with its bonds.", "film's_making": "The film is modelled by 7 cubic, periodic and stoichiometric cells of 150 atoms, with no surface and no hydrogen of their own. A learned potential cooled each from a melt, at 30 K/ps from 1,900 to 700 K, at no pressure. Most compositions were cooled more slowly, but those like this one then tend to crystallise. 1 more of this film's cells was dropped for beginning to crystallise. r²SCAN relaxed the cells to zero pressure, though a cube keeps a shear stress of about 1 GPa, and aged them: it put a vacancy (neutral, and +2) or a proton at each O, or a hydride beside each metal atom, relaxed, undid that and relaxed again, and kept any form that was over 0.04 eV lower with no O–O or metal–metal bond. A wider search can still find lower ones. A sputtered or ALD film isn't made so, and its structure may differ.", "known_errors": "At 30 sites of ten such defects in three compositions, r²SCAN's search was repeated with up to twice the starts and other random shakes. Of their 55 forms, 51 kept their energy within 0.05 eV. The other four differed by 0.3 to 0.5 eV (20 to 35% of r²SCAN's mean gap), two each way, so a search can miss a lower form. In cells four times as large, relaxed again in r²SCAN at the lower cutoff and with no new search, 55 formation energies moved by 0.13 eV, and 39 levels by 0.12 (root mean squares; both about 9% of that gap). Those of charged added O, of two holes and of two trapped electrons moved by up to 0.5. At the same structures, 16 r²SCAN levels differed in VASP by 0.04 eV, and 47 formation energies by 0.08 (root mean squares; 3 and 6% of that gap). From each method's conduction edge, 27 two-electron levels of added O, and of N, F or Cl in an O's place, lay on average 0.60 eV higher in r²SCAN than in the RPA with G₀W₀'s edge, and 0.42 higher in HSE06 (20 and 14% of G₀W₀'s gap). DD-PBE0's and HISS's differed from the RPA's by 2 and 4% of it (root mean squares).", "lab_check": "No energy or level of this defect in an amorphous film was compared with a measurement, so those and their trends with composition are unchecked. In crystals, the enthalpies of making Zn₃N₂, GaN and InN from their metals' oxides and N₂, with O₂ given off, were compared with measured ones, at 298 K and with r²SCAN's harmonic modes. HSE06's were 8% too low (0.39 eV for each N; a root mean square), which misses our bar of 0.2 eV, DD-PBE0's 8%, r²SCAN's 6% and HISS's 3%. HSE06's changes between metals were off by 22% of the measured changes, within our bar of 50%. In crystalline ZnO, the (0/−1) level's depth under the conduction edge was compared with a measured optical threshold. HSE06's was 45% too shallow (0.95 eV), which misses our bar of 0.3 eV, r²SCAN's 72%, DD-PBE0's 30% and HISS's 27%, though a threshold can overstate a level's depth. There HSE06 puts most of the neutral form's hole on N, as is observed. The level's change between oxides is unchecked. HSE06's gap of amorphous InGaZnO₄ is 21% under measured ones, and DD-PBE0's and HISS's are 8 to 9% over.", "cell": {"atoms": "Ga12 Zn60 O78", "side_Å": 12.24, "film's_density_g/cm³": 5.27}, "site": "cell 6, site 91 (GaZn2), an O that was chosen at random, apart from its cell's others", "that_O_in_the_perfect_film": {"its_metals_(and_how_many_O_each_has)": "Zn at 1.88 Å (4 O), Zn at 1.90 Å (4 O), Ga at 1.98 Å (5 O)", "Bader_charge_e": -1.3, "electron's_potential_energy_over_the_mean_at_O_eV": 0.52, "atoms_within_3.5_Å_of_it_xyz": "O 0.00 0.00 0.00; Zn 1.13 -0.34 -1.47; Zn -1.82 -0.47 -0.26; Ga 1.28 -0.63 1.38; O 2.58 -0.72 0.05; Zn -0.87 1.45 2.09; Zn -0.06 -2.76 -0.33; O 1.00 0.86 2.48; O 0.40 -2.26 1.62; O -2.18 -0.08 1.83; O 1.27 -2.33 -1.69; O -2.02 -2.41 -0.28; Zn -1.21 -1.69 2.55; O -0.23 3.06 1.25; O -2.59 -0.16 -2.16; O 1.67 0.64 -2.96"}, "cell's_gap_eV": {"r²SCAN": 1.38, "HSE06": 2.57, "DD-PBE0": 3.63, "HISS": 3.46, "HSE06, relaxed": 2.59}, "calculated_static_permittivity_in_the_correction": 11.1, "charges": [{"charge": "+1", "starting_structures": "33", "it_is": "N bonded to an O", "bonds": ["O–N at 1.551 Å"], "its_anions": [{"atom": "O", "its_metals_(and_how_many_O_each_has)": "Ga at 1.86 Å (4 O), Zn at 2.03 Å (4 O)", "Bader_charge_e": -0.92}, {"atom": "N", "its_metals_(and_how_many_O_each_has)": "Zn at 1.94 Å (3 O), Zn at 1.94 Å (3 O), Zn at 1.99 Å (3 O)", "Bader_charge_e": -0.86}], "from_the_chosen_site_Å": 3.18, "film's_change": {"furthest_move": "Zn by 1.45 Å", "move_over_0.5_Å": "6 Zn and 3 O", "bonds_broken": "7 Zn–O", "bonds_made": "6 Zn–O"}, "atoms_within_3.5_Å_xyz": "O -0.31 -0.50 -0.50; N 0.31 0.50 0.50; Ga 0.16 0.28 -2.13; Zn 2.16 0.16 0.02; Zn -0.39 -0.21 2.17; Zn -0.51 2.31 0.64; Zn -2.19 -1.11 -0.05; O 1.83 0.96 -2.04; O 0.13 -2.10 2.00; O -2.47 -0.35 1.80; O -0.99 1.65 -2.40; Zn -0.18 -3.17 0.34; O 2.96 -1.59 0.32; O 0.98 3.28 -0.50", "its_own_atoms'_wavenumbers_cm⁻¹": [730, 637, 588, 534, 315, 266], "highest_filled_Kohn–Sham_level,_where_it's_over_the_valence_edge_and_lies_at_the_defect,_from_the_conduction_edge_eV": {"r²SCAN": -1.1, "HSE06": -2.21, "DD-PBE0": -3.26, "HISS": -3.08, "HSE06, relaxed": -2.11}, "formation_energy_eV": {"r²SCAN": 4.89, "HSE06": 5.12, "DD-PBE0": 5.59, "HISS": 5.6, "HSE06, relaxed": 5.12}, "of_which_the_images'_correction_in_r²SCAN_eV": 0.09, "to_add_for_a_free_energy_eV": {"against": "1 bar of N₂ and 0.2 bar of O₂"}}, {"charge": "0", "starting_structures": "8, of which 1 shared their charge with a band, or had no bond to hold it", "its_anions": [{"atom": "N", "its_metals_(and_how_many_O_each_has)": "Zn at 1.86 Å (2 O), Zn at 1.88 Å (3 O), Zn at 1.96 Å (3 O)", "Bader_charge_e": -1.13, "spin": 0.75}], "atoms_with_at_least_0.1_of_the_hole's_spin": [{"atom": "N", "its_metals_(and_how_many_O_each_has)": "Zn at 1.86 Å (2 O), Zn at 1.88 Å (3 O), Zn at 1.96 Å (3 O)", "Bader_charge_e": -1.13, "spin": 0.75, "is_the_defect's_own_atom": true}], "from_the_chosen_site_Å": 0.68, "film's_change": {"furthest_move": "Zn by 0.79 Å", "move_over_0.5_Å": "2 Zn and 1 Ga", "bonds_broken": "4 Zn–O", "bonds_made": "2 Zn–O"}, "atoms_within_3.5_Å_xyz": "N 0.00 0.00 0.00; Zn -1.50 -1.04 -0.37; Zn 1.43 -0.67 -1.02; Zn -0.36 0.78 1.76; O -1.82 -0.45 2.34; O 2.85 -1.09 0.48; O 1.32 0.29 2.78; Ga 1.99 -1.29 2.08; O 0.22 2.65 1.73; Zn 0.31 -3.18 0.03; O -2.45 -0.55 -1.99; Zn -2.55 1.48 -1.32; O -2.67 1.70 0.64; Zn 0.69 1.65 -2.76; O 2.04 0.24 -2.58; O -1.66 -2.85 0.07; O 1.61 -2.65 -1.30; O 0.76 -2.65 1.94; O -1.11 2.37 -2.29", "formation_energy_eV": {"r²SCAN": 4.5, "HSE06": 4.66, "DD-PBE0": 4.66, "HISS": 4.69, "HSE06, relaxed": 4.65}}, {"charge": "−1", "starting_structures": "25", "it_is": "a nitride ion", "its_anions": [{"atom": "N", "its_metals_(and_how_many_O_each_has)": "Zn at 1.88 Å (2 O), Zn at 1.93 Å (3 O), Zn at 1.96 Å (3 O), Zn at 2.11 Å (4 O)", "Bader_charge_e": -1.48}], "from_the_chosen_site_Å": 1.31, "film's_change": {"furthest_move": "Zn by 1.16 Å", "move_over_0.5_Å": "4 Zn, 1 O and 1 Ga", "bonds_broken": "4 Zn–O", "bonds_made": "2 Zn–O"}, "atoms_within_3.5_Å_xyz": "N 0.00 0.00 0.00; Zn -1.23 -1.43 0.00; Zn 1.46 -1.17 -0.46; Zn -0.19 0.32 1.92; Zn 0.55 1.03 -1.76; Zn -2.41 0.97 -0.74; O 2.14 -0.29 -2.06; O -2.44 -1.00 -1.52; O -1.29 2.05 -1.87; O -2.63 1.33 1.19; O 0.31 2.22 2.28; O -1.67 -0.85 2.76; O 2.89 -1.56 1.00; O -0.25 0.04 -3.45; O 1.34 -0.19 3.21", "its_own_atoms'_wavenumbers_cm⁻¹": [589, 556, 431], "highest_filled_Kohn–Sham_level,_where_it's_over_the_valence_edge_and_lies_at_the_defect,_from_the_conduction_edge_eV": {"r²SCAN": -0.69, "HSE06": -1.74, "DD-PBE0": -2.76, "HISS": -2.49, "HSE06, relaxed": -1.76}, "formation_energy_eV": {"r²SCAN": 4.09, "HSE06": 3.9, "DD-PBE0": 3.51, "HISS": 3.81, "HSE06, relaxed": 3.88}, "of_which_the_images'_correction_in_r²SCAN_eV": 0.11, "to_add_for_a_free_energy_eV": {"against": "1 bar of N₂ and 0.2 bar of O₂"}}], "between_the_charges'_forms_in_r²SCAN_Å": {"+1 and 0": 2.7, "+1 and −1": 2.5, "0 and −1": 0.7}, "levels_from_the_conduction_edge_eV": {"(+1/−1)": {"r²SCAN": -0.4, "HSE06": -0.61, "DD-PBE0": -1.04, "HISS": -0.89, "HSE06, relaxed": -0.62}, "(+1/0)": {"r²SCAN": -0.39, "HSE06": -0.47, "DD-PBE0": -0.93, "HISS": -0.91, "HSE06, relaxed": -0.47}, "(0/−1)": {"r²SCAN": -0.41, "HSE06": -0.75, "DD-PBE0": -1.15, "HISS": -0.88, "HSE06, relaxed": -0.77}}, "those_levels_over_the_valence_edge_eV": {"(+1/−1)": {"r²SCAN": 0.98, "HSE06": 1.96, "DD-PBE0": 2.59, "HISS": 2.57, "HSE06, relaxed": 1.97}, "(+1/0)": {"r²SCAN": 0.99, "HSE06": 2.1, "DD-PBE0": 2.7, "HISS": 2.55, "HSE06, relaxed": 2.12}, "(0/−1)": {"r²SCAN": 0.96, "HSE06": 1.81, "DD-PBE0": 2.48, "HISS": 2.58, "HSE06, relaxed": 1.82}}, "correlation_energy_U,_the_second_electron's_level_less_the_first's_eV": {"r²SCAN": -0.02, "HSE06": -0.29, "DD-PBE0": -0.23, "HISS": 0.03, "HSE06, relaxed": -0.3}, "stablest_of_these_charges_at_the_conduction_edge,_before_any_hop": {"r²SCAN": "−1", "HSE06": "−1", "DD-PBE0": "−1", "HISS": "−1", "HSE06, relaxed": "−1"}, "those_methods_agree_on_it": true, "formation_energy_of_this_site's_bare_vacancy,_before_any_settling_elsewhere,_by_charge_eV": {"+2": {"r²SCAN": 3.04, "HSE06": 3.42, "DD-PBE0": 4.35, "HISS": 4.37, "HSE06, relaxed": 3.44}, "0": {"r²SCAN": 2.86, "HSE06": 2.72, "DD-PBE0": 2.8, "HISS": 3.1, "HSE06, relaxed": 2.71}}, "energy_of_filling_it_from_½N₂,_with_electrons_at_the_conduction_edge_eV": {"from charge 0 to −1": {"r²SCAN": 1.23, "HSE06": 1.19, "DD-PBE0": 0.71, "HISS": 0.71, "HSE06, relaxed": 1.17}, "from charge +2 to −1": {"r²SCAN": 1.06, "HSE06": 0.48, "DD-PBE0": -0.84, "HISS": -0.55, "HSE06, relaxed": 0.44}}, "notes": ["At charge +1, the film doesn't go back once the defect is undone, but in r²SCAN stays 0.20 eV over where it began.", "At charge −1, the film doesn't go back once the defect is undone, but in r²SCAN stays 0.10 eV over where it began."], "note_on_the_runs": "A run of rough relaxations has up to four, with the time of all and the steps of the longest.", "run_times": ["rough r²SCAN relaxations of a search, in our DFT code, 46 runs (150 atoms): 62 to 2,858 s each on 4 vCPUs (AMD EPYC, Intel Xeon).", "relaxations with a learned potential, and not DFT, 2 runs (150 atoms): 3 to 5 s each on one shared H100.", "r²SCAN relaxation and single point, in our DFT code, 7 runs (150 atoms): 183 to 762 s each on 8 vCPUs (AMD EPYC, Intel Xeon).", "single points in HSE06, DD-PBE0, HISS, with the search for lower states, in our DFT code, 4 runs (150 atoms): 50 to 79 s each on one H100.", "HSE06 relaxation and single point, in our DFT code, 4 runs (150 atoms): 18 to 48 s each on one H100.", "r²SCAN force constants by finite differences, in our DFT code, 3 runs (150 atoms): 116 to 675 s each on 8 vCPUs (AMD EPYC, Intel Xeon).", "the molecule N₂ in each method, with its modes, in our DFT code (2 atoms): 271 s on 8 vCPUs (AMD EPYC 9755).", "the molecule O₂ in each method, in our DFT code (2 atoms): 270 s on 8 vCPUs (AMD EPYC).", "single points in r²SCAN, HSE06, DD-PBE0, HISS, with the search for lower states, in our DFT code (150 atoms): 99 s on one H100.", "single points in HSE06, with the search for lower states, in our DFT code (150 atoms): 33 s on one H100."]}